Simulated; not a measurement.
{"formula": "Cu3Ni(OH)6Cl2", "space_group": "R-3m", "property": "effective masses", "method": {"name": "r²SCAN+U without spin–orbit coupling or phonons, as the bare bands' conductivity masses, averaged over each edge's carriers at 300 K", "program": "The DFT code and BoltzTraP2 26.3.1"}, "notes": ["A carrier's mass is the harmonic mean over directions.", "The distance to the next band is the least at one k-point, among the states within 0.1 eV of the edge.", "The masses are averaged over magnetic domains.", "The moments are held in their order, which a real crystal may have lost at 300 K. Another order, even of nearly the same energy, can halve or double a heavy mass.", "These masses can depend strongly on the U, and with the same U two codes differed by a quarter in one of our tests. Real carriers in such a crystal may hop as small polarons, which are left out.", "The remaining notes are on the crystal's structure and ground state.", "r²SCAN+U can choose the wrong magnetic order, or give one to a crystal that really has none."], "caution": "Some of these results are doubtful; see the notes after them.", "structure": {"cell": {"a": 6.879, "c": 13.688}, "sites": [["Cu", "9d", 0.5, 0, 0.5], ["Ni", "3a", 0, 0, 0], ["O", "18h", 0.1254, 0.8746, 0.1057], ["H", "18h", 0.1332, 0.8668, 0.5905], ["Cl", "6c", 0, 0, 0.3121]], "relaxed_in": "r²SCAN+U (U = 2.4 eV on Ni)", "starting_structure": "a calculated one from the Materials Project"}, "values": {"electron_mass_mₑ": 21, "electron_masses_by_direction_mₑ": {"in the ab plane": 22, "along c": 18}, "electron_density_of_states_mass_mₑ": 13, "effective_density_of_conduction_states_at_300_K_per_cm3": 1.2e+21, "distance_to_the_next_conduction_band_of_its_spin_eV": 0.17, "hole_mass_mₑ": 9.3, "hole_masses_by_direction_mₑ": {"in the ab plane": 8.6, "along c": 11}, "hole_density_of_states_mass_mₑ": 9.0, "effective_density_of_valence_states_at_300_K_per_cm3": 6.7e+20, "distance_to_the_next_valence_band_of_its_spin_eV": 0.01}, "ground_state": {"method": "r²SCAN+U", "program": "dft", "energy_above_hull_meV_per_atom": 0, "magnetic_order": "antiferromagnetic", "kind_of_order_is_decided_in_this_method": false}, "notes_on_the_results": {"notes": ["HSE06 puts a band edge in another valley, so the masses may differ from these.", "The gap of these bands, 1.40 eV, is well under HSE06's, 3.81, but HSE06 can overstate the gaps of such compounds, so either may be the nearer.", "The magnetic cell is twice as large as the crystal's primitive cell. That folds the bands, so the next band can be the same one, brought from another wavevector.", "The remaining notes are on the crystal's structure and ground state.", "The magnetic order is undecided, since the lowest states are too close to rank with confidence.", "A non-collinear magnetic order, of which none was calculated, is likely to be lower.", "In its magnetic order, a distortion shifts atoms by up to 0.02 Å, which is averaged out in the structure that is given.", "The crystal has moments on Cu, which has no U, and in our tests on such compounds the gap in r²SCAN+U was typically a third of HSE06's."], "on_the_method": {"known_error": "We have no test on magnets or on bands as narrow as its electrons' and holes', whose masses depend strongly on the functional and the U, and whose real carriers often hop as small polarons."}}, "run_times": {"this_property": ["r²SCAN+U single point with band energies, 5 runs (36 atoms, 108 k-points, spin-polarised): from 63 s (bands at 55 k-points) to 4.3 min (bands at 320 k-points) on 16 vCPUs (AMD EPYC), summing to 13 min.", "BoltzTraP2, band interpolation and Boltzmann transport (36 atoms, 16 bands, 352 irreducible k-points): 9 s on 4 vCPUs (AMD EPYC).", "Together these used 3.5 vCPU-hours."]}}